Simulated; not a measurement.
{"formula": "BiCu3O2(SeO3)2Br", "space_group": "Pmmn", "property": "orbital make-up of the electronic states", "method": {"name": "r²SCAN+U+rVV10 (U = 3 eV on Cu), with Löwdin's projections of the states", "program": "our DFT code", "known_error": "In our tests on eleven compounds of Cr to Ni, VASP's U, which acts on other orbitals than our DFT code's, gave the d states 1 to 9 points more of the valence edge, in one made the lowest empty state another band's, and moved the d states' centre up by up to 0.4 eV and the anion's p down by up to 0.6 in the five where those were compared, while another choice of orbitals often changes a share by 10 to 60% of itself."}, "notes": ["Our DFT code projects the states on free atoms' orbitals, made orthogonal by Löwdin's method, and our own script averages over energy, so counts and shares are approximate.", "A shell's centre is the mean energy of the middle 80% of its filled states, over all its element's atoms, and its marks are the means around their 10% and 90% points. Its count includes its share of the bonds, so a formally empty shell has one too.", "What a shell has below the lowest energy that is counted, as in the 2s bands of N, O and F, is left out, so its count can be short.", "Energies are from the valence-band top, and states are counted down to −12 eV, or −17 for Bi 6s. A shell may have gaps between its marks, so its centre is a mean and needn't be a level. Weight in a distant band can pull a mark far out, and the centre too.", "The U lowers the filled states of the shell that it acts on and raises the empty ones, so these figures depend on its size.", "The shares of the highest filled and the lowest empty state are means over any states that are degenerate with them. Those within 0.3 eV can differ, since a flatter band nearby can outweigh that state.", "The rest of the states lies in shells that aren't named, such as most elements' outer s, or in no orbital, as between the atoms. Most metals' empty p shells aren't projected on, so their neighbours' counts and shares take in part of that weight.", "These states are calculated without spin–orbit coupling, which would split Bi 6p, Br 4p and Se 4p.", "The remaining notes are on the crystal's structure and ground state.", "In our tests on ten oxides and oxychlorides of divalent Cu, the gap in r²SCAN with a U missed measured ones by 0.4 eV on average, and was from 1.0 too narrow to 0.4 too wide.", "r²SCAN+U+rVV10 can choose the wrong magnetic order, or give one to a crystal that really has none.", "Where Cu is beyond divalent, the gap and the moments can be false: r²SCAN with a U gave both to LaCuO₃, whose films are paramagnetic metals (Wang et al., arXiv:2504.07369, 2025)."], "caution": "The crystal's structure or ground state is in some doubt; see the notes after the results.", "values": {"filled_shells": {"Bi 6s": {"electrons_per_atom": 1.8, "centre_eV": -8.45, "lower_mark_eV": -10.9, "upper_mark_eV": -1.4}, "Bi 6p": {"electrons_per_atom": 1.2, "centre_eV": -4.58, "lower_mark_eV": -7.3, "upper_mark_eV": -1.5}, "Cu 3d": {"electrons_per_atom": 9.2, "centre_eV": -3.65, "lower_mark_eV": -5.7, "upper_mark_eV": -1.9}, "Se 4p": {"electrons_per_atom": 2.1, "centre_eV": -5.67, "lower_mark_eV": -7.6, "upper_mark_eV": -2.4}, "Br 4p": {"electrons_per_atom": 5.7, "centre_eV": -0.76, "lower_mark_eV": -3.0, "upper_mark_eV": -0.2}, "O 2p": {"electrons_per_atom": 4.9, "centre_eV": -3.71, "lower_mark_eV": -7.1, "upper_mark_eV": -1.3}}, "shares_within_0.3_eV_of_the_valence_band_top_percent": {"Br 4p": 59, "O 2p": 21, "Cu 3d": 15, "Se 4p": 2, "the rest": 3}, "shares_within_0.3_eV_of_the_conduction_band_bottom_percent": {"Cu 3d": 63, "O 2p": 19, "Se 4p": 4, "Bi 6p": 3, "Br 4p": 1, "the rest": 9}, "shares_of_the_highest_filled_state_percent": {"Br 4p": 63, "Cu 3d": 22, "O 2p": 10, "Se 4p": 2, "the rest": 3}, "shares_of_the_lowest_empty_state_percent": {"Cu 3d": 66, "O 2p": 12, "Bi 6p": 5, "Se 4p": 3, "the rest": 13}, "other_spins_edge_below_the_valence_band_top_eV": 0.04, "other_spins_edge_above_the_conduction_band_bottom_eV": 1.91, "top_and_bottom_have_opposite_spins": false}, "structure": {"origin_choice": 2, "cell": {"a": 6.326, "b": 9.66, "c": 7.231}, "sites": [["Bi", "2a", 0.25, 0.25, 0.2455], ["Cu", "2a", 0.25, 0.25, 0.793], ["Cu", "4c", 0, 0, 0], ["Se", "4e", 0.25, 0.5562, 0.6068], ["Br", "2b", 0.25, 0.75, 0.1522], ["O", "4e", 0.25, 0.1135, 0.9909], ["O", "4e", 0.25, 0.1178, 0.5872], ["O", "8g", 0.0398, 0.5829, 0.7522]], "relaxed_in": "r²SCAN+U+rVV10 (U = 3 eV on Cu)", "starting_structure": "a measured one from the Crystallography Open Database"}, "ground_state": {"method": "r²SCAN+U+rVV10", "program": "our DFT code", "energy_above_hull_meV_per_atom": 0, "magnetic_order": "ferromagnetic", "kind_of_order_is_decided_in_this_method": false}, "notes_on_the_results": {"notes": ["The remaining notes are on the crystal's structure and ground state.", "The magnetic order is undecided, since the lowest states are too close to rank with confidence.", "The gap depends on the order: in r²SCAN+U+rVV10 and on the same k-points, another state, with opposed spins and no net moment, has a gap that is 0.08 eV wider.", "The electrons with a U may settle in several states, and this is the lowest that a search found in this cell."]}, "run_times": {"this_property": ["Our DFT code, r²SCAN+U+rVV10 single point with density of states (30 atoms, 48 k-points, 432-point k-mesh for the density of states, spin-polarised): 3.0 min on 16 vCPUs (AMD EPYC)."]}}